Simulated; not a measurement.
{"formula": "InSbSe3", "space_group": "Cmc2_1", "property": "relaxed structure and formation energy", "method": {"name": "r²SCAN+rVV10", "program": "dft", "known_error": "On layered crystals in our tests, it missed measured formation enthalpies by 0.08 eV per atom and volumes by 1.9% on average. Its competing phases and elements may have used any of our builds. Put on one zero, their energies agreed within 0.13 meV per atom in nine of ten, but about one magnetic run in fifty ended in another state."}, "notes": ["A learned potential took the relaxation's first steps, and DFT finished it. No distortion of lower symmetry was looked for, except any that an order of spins or orbitals brings, so the crystal may be unstable against one.", "The values with spin–orbit coupling rest on a further run, with no atom moved. All the others leave it out.", "The hull is built from a list of measured and predicted phases of these elements, in the same method. Most of those were relaxed by a learned potential and then loosely by DFT, which in a few left the potential's cell as it was.", "A label such as Se1 counts that element's sites, in the structure's order.", "The formation energy is relative to fcc In, rhombohedral Sb and trigonal Se."], "caution": "Some of these results are doubtful; see the notes after them.", "structure": {"cell": {"a": 3.953, "b": 19.818, "c": 6.822}, "sites": [["In", "4a", 0, 0.1587, 0], ["Sb", "4a", 0, 0.3515, 0.0042], ["Se", "4a", 0, 0.0749, 0.6716], ["Se", "4a", 0, 0.2541, 0.3499], ["Se", "4a", 0, 0.4169, 0.6603]], "relaxed_in": "r²SCAN+rVV10", "before_relaxation": {"source": "a calculated one from the Alexandria database", "space_group": "Cmc2_1", "cell": {"a": 3.992, "b": 20.903, "c": 6.975}, "sites": [["In", "4a", 0, 0.1591, 0], ["Sb", "4a", 0, 0.3441, 0.0068], ["Se", "4a", 0, 0.0837, 0.67], ["Se", "4a", 0, 0.2554, 0.3554], ["Se", "4a", 0, 0.4101, 0.669]]}}, "values": {"formation_energy_eV_per_atom": -0.47, "energy_above_hull_meV_per_atom": 22, "cohesive_energy_eV_per_atom": 3.18, "band_gap_eV": 0.45, "gap_is_direct": false, "least_direct_gap_eV": 1.15, "density_g_per_cm3": 5.88, "volume_Å3_per_atom": 26.72, "magnetic_order": "none", "formation_energy_with_spin_orbit_eV_per_atom": -0.464, "band_gap_with_spin_orbit_eV": 0.37, "least_direct_gap_with_spin_orbit_eV": 1.09, "dimensions_of_bonding": 2, "is_polar": true, "nearest_neighbours_Å": {"Sb–Se": 2.68, "In–Se": 2.71}, "neighbours": {"In": "6 Se at 2.71 to 3.04 Å [InSe₆ octahedron, uneven bonds, angles 84 to 94°]", "Sb": "6 Se (3 at 2.68 to 2.71 and 3 at 3.05 to 3.06 Å)", "Se1": "2 Sb at 2.71 Å and 1 In at 2.79 Å", "Se2": "3 In (2 at 2.82 and 1 at 3.04 Å) and 3 Sb (1 at 3.05 and 2 at 3.06 Å)", "Se3": "1 Sb at 2.68 Å and 2 In at 2.71 Å"}, "shortest_distances_of_other_pairs_Å": {"In–Sb": 3.82, "In–In": 3.95, "Sb–Sb": 3.95}, "lowest_mixture_of_other_formulas": [{"formula": "Sb2Se3", "space_group": "Pnma", "share_of_atoms": 0.5, "formation_energy_eV_per_atom": -0.289, "structure_is_from": "the Materials Project"}, {"formula": "In2Se3", "space_group": "I4_1/amd", "share_of_atoms": 0.5, "formation_energy_eV_per_atom": -0.674, "structure_is_by_analogy": true}], "energy_above_that_mixture_meV_per_atom": 12}, "measured": ["Measured on InSbSe3 (α, orthorhombic): band gap 1.1 eV.", "Measured on InSbSe3 (Pnma): band gap 0.92 eV (optical measurement).", "Measured on InSbSe3 (α, orthorhombic): density 6.16 g/cm³.", "Measured on InSbSe3 (α, orthorhombic): density 6.11 g/cm³ (calculated from lattice parameters)."], "notes_on_the_results": {"notes": ["With a gap as narrow as this crystal's, r²SCAN+rVV10 can put the wrong valley lowest, as it does in Ge.", "In a separate calculation of its elastic constants at 0 K, a strain lowered the structure's energy, so it came out mechanically unstable. These values are for it undistorted.", "Through its 6 Se, In shares a face with 1 Sb, edges with 2 In and 4 Sb, and corners with 4 In (In–Se–In 132°) and 2 Sb. Through its 6 Se, Sb shares a face with 1 In, edges with 4 In and 2 Sb, and corners with 2 In and 4 Sb (Sb–Se–Sb 134°).", "The strongest bonds, judged by their lengths, form layers, and the shortest contact between those is Se–Se at 3.70 Å.", "The crystal lies 22 meV per atom above another structure of this formula, one from the Materials Project in space group Pnma. That structure has a formation energy of −0.492 eV per atom and 27.1 Å³ per atom, and is listed with 20 atoms in its primitive cell. On its own mesh of k-points, that structure's gap is 1.3 eV in r²SCAN+rVV10.", "No moments survive from a start with parallel spins.", "The band gap is indirect, from a point near k = (0.2, 1, 0) to a point near k = (0, 0.33, 0). The least direct gap lies at a point near k = (0.13, 0, 0). Here k is in the reciprocal axes of the conventional cell.", "In r²SCAN+rVV10, a gap as narrow as this crystal's is often half the real one, or less."]}, "run_times": {"relaxation_and_ground_state": ["The learned potential PET-MAD, first guess at the structure, which DFT may not use (10 atoms): 12 s on 4 vCPUs (AMD EPYC).", "r²SCAN+rVV10 single point, 2 runs (10 atoms): 10 s (40 k-points) and 22 s (36 k-points, spin-polarised) on 4 vCPUs (AMD EPYC).", "r²SCAN+rVV10 relaxation, 2 runs (10 atoms): 11 s (144 k-points, 2 steps) and 15 s (60 k-points, 8 steps) on 16 vCPUs.", "r²SCAN+rVV10 single point with band energies, 2 runs (10 atoms, 135 k-points): 7 s (bands at 31 k-points) and 16 s (bands at 97 k-points) on 16 vCPUs (AMD EPYC).", "r²SCAN+rVV10 single point with band energies (10 atoms, 135 k-points, bands at 7 k-points): 20 s on 4 vCPUs (AMD EPYC).", "r²SCAN+rVV10+SOC single point with band energies (10 atoms, 40 k-points, bands at 14 k-points): 34 s on 16 vCPUs (Intel Xeon).", "Together these used 26 vCPU-minutes."]}}